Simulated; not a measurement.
{"formula": "LaV(PO4)2", "space_group": "C2", "property": "band gap and magnetic moments under pressure", "method": {"name": "r²SCAN+U (U = 1 eV on V), from cells of slightly less and more volume with the shape and atoms relaxed, at 0 K", "program": "dft", "known_error": "In our tests of r²SCAN on nine mostly stiff crystals without moments, the gap's dE/d ln V was on average 1.0 eV from the measured one and its dE/dP 7 meV per GPa, though a soft crystal's error per GPa can be many times that, and those tests say nothing of a magnet's slopes."}, "notes": ["The remaining notes are on the crystal's structure and ground state.", "In our tests on oxides, the gap in r²SCAN with a U missed measured ones by 0.5 eV on average, and was about as often too wide as too narrow.", "r²SCAN+U can choose the wrong magnetic order, or give one to a crystal that really has none."], "caution": "Some of these results are doubtful; see the notes after them.", "values": {"gap_slope_with_pressure_meV_per_GPa": 6.9, "gap_slope_with_log_volume_eV": -0.59, "least_direct_gap_slope_with_log_volume_eV": -0.6, "log_moment_slope_with_log_volume": 0.06, "hydrostatic_bulk_modulus_GPa": 86.0}, "structure": {"cell": {"a": 7.942, "b": 5.236, "c": 7.281, "beta": 93.92}, "sites": [["La", "2a", 0, 0, 0], ["V", "2b", 0, 0.9639, 0.5], ["P", "4c", 0.1313, 0.4598, 0.2787], ["O", "4c", 0.0088, 0.2313, 0.2969], ["O", "4c", 0.0345, 0.7161, 0.2805], ["O", "4c", 0.1997, 0.4249, 0.087], ["O", "4c", 0.2385, 0.9528, 0.5599]], "relaxed_in": "r²SCAN+U (U = 1 eV on V)", "starting_structure": "a calculated one from the Alexandria database"}, "ground_state": {"method": "r²SCAN+U", "program": "dft", "energy_above_hull_meV_per_atom": 22, "band_gap_eV": 1.73, "magnetic_order": "antiferromagnetic"}, "notes_on_the_results": {"notes": ["With 2% less and more volume (steps of 0.02 in ln V), and the shape and atoms relaxed, in the same magnetic order, the pressure changes by +1.76 and −1.68 GPa, which is a bulk modulus of 86.0 GPa. Each 1% of volume changes a by 0.61%, b by 0.12% and c by 0.26%, and the angles too.", "The r²SCAN+U gap changes by +12 meV when squeezed and by −12 meV when stretched, so dE/d ln V is −0.59 eV and dE/dP is 6.9 meV per GPa.", "The gap stays direct, so the least direct gap has nearly the same slope.", "The integral of the spin density's size, which is 0.18 μB per atom, changes by −0.11% when squeezed and by +0.12% when stretched, so d ln m/d ln V is 0.06.", "A slope of under 1 eV in the volume is within the method's error, so even its sign is unsure."]}, "run_times": {"this_property": ["r²SCAN+U relaxation in a fixed cell, 9 runs (24 atoms, 160 k-points, spin-polarised): from 2.4 min (2 steps) to 6.1 min (6 steps) on 16 vCPUs (AMD EPYC), summing to 41 min.", "r²SCAN+U single point with band energies, 3 runs (24 atoms, 160 k-points, bands at 84 k-points, spin-polarised): 70 to 90 s each on 16 vCPUs (AMD EPYC), summing to 3.9 min.", "Together these used 12 vCPU-hours."]}}